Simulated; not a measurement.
{"formula": "Na8GeAs4", "space_group": "Fd-3m", "property": "point defect", "of": {"defect": "interstitial Ge"}, "method": {"name": "HSE06 supercell at one k-point, with the atoms held where r²SCAN left them after a search in PBEsol, and corrected for its size", "program": "VASP 6.6.1, with our DFT code for the band gap and the permittivities, and pydefect 0.10.1 for the correction"}, "notes": ["Charges from +4 to −2 were calculated, in a supercell of 52 atoms whose images lie 9.7 Å apart. There, at one mean-value k-point, away from Γ, VASP relaxed 28 defect structures with PBEsol, and then, with r²SCAN, the best at each charge that the defect held. A relaxation stops, often at its first step in the second functional, once it is predicted to gain under 4 meV more in the first or 8 meV in the second, and that gain is counted. One that runs out of steps may have up to 50 meV left. The size correction (after Kumagai and Oba) uses a static permittivity of 10.3, from our DFT code's perturbation theory with r²SCAN. That functional gives this crystal a direct gap of only 0.44 eV, so the permittivity is a rough one, from a coarse k-mesh that avoids the points of high symmetry.", "Only its likeliest places were calculated, so a lower one may have been missed. Only the nearest neighbours are listed, so longer bonds may be left out.", "A shallow level's depth isn't the hybrid's own, since the model takes its mass and permittivity from the study in r²SCAN."], "caution": "The crystal's structure or ground state is in some doubt; see the notes after the results.", "values": {"host_band_gap_eV": 0.71, "stable_charges": [2, 1, 0], "transition_levels": [{"charges": "+2/+1", "above_valence_band_eV": 0.62, "below_conduction_band_eV": 0.08, "kind": "shallow donor"}, {"charges": "+1/0", "above_valence_band_eV": 0.68, "below_conduction_band_eV": 0.02, "kind": "shallow donor"}]}, "structure": {"origin_choice": 2, "cell": {"a": 13.732}, "sites": [["Na", "16c", 0, 0, 0], ["Na", "48f", 0.3986, 0.125, 0.125], ["Ge", "8a", 0.125, 0.125, 0.125], ["As", "32e", 0.2304, 0.2304, 0.2304]], "relaxed_in": "r²SCAN", "starting_structure": "a guess, made by putting other elements into another crystal's structure, and relaxing or resizing it with learned potentials"}, "ground_state": {"method": "r²SCAN", "program": "our DFT code", "energy_above_hull_meV_per_atom": 0, "magnetic_order": "none"}, "notes_on_the_results": {"notes": ["VASP then ran HSE06 on four of the defect's structures and on the perfect cell, with the atoms held. Those are the states that were stable in r²SCAN or might become so, and the hybrid hasn't tested any other charge. The valence-band top is the perfect cell's highest level, moved by r²SCAN's step from its k-point to the true top, and the gap of 0.7 eV is HSE06's by our DFT code.", "As the Fermi level rises through the gap, the defect's charge goes from +2 to +1, then 0. (+2/+1) is shallow: no deeper state of its electron was found, and a hydrogen-like model with a calculated band mass of 0.16 free-electron masses binds it by roughly 0.084 eV. (+1/0) is shallow: no deeper state of its electron was found, and a hydrogen-like model with a calculated band mass of 0.16 free-electron masses binds it by roughly 0.021 eV. No negative state was found to be stable in the gap.", "Counting from the valence-band top, the study from r²SCAN's energies, in the same gap, has (+2/+1) shallow, about 0.084 eV from the conduction-band bottom by a hydrogen-like model; (+1/0) at 0.63 eV.", "At a charge of +2, it has 2 As at 2.37 to 2.59 Å, and one As atom has moved 1.0 Å towards it.", "The remaining notes are on the crystal's structure and ground state.", "In r²SCAN, a gap as narrow as this crystal's is often half the real one, or less."], "on_the_method": {"known_error": "This sort of defect wasn't checked systematically, but donors' levels deeper than 0.1 eV were 0.3 eV from measured ones on average, and anion vacancies' 0.5 eV."}}, "run_times": {"this_property": ["Our DFT code, r²SCAN single point (26 atoms, 16 k-points): 12 s on 4 vCPUs (Intel Xeon).", "Our DFT code, HSE06 single point with band energies (26 atoms, 3×3×3 k-mesh, bands at 1 k-point): 44 s on 32 vCPUs (AMD EPYC).", "Our DFT code, r²SCAN single point with band energies (26 atoms, 3×3×3 k-mesh, bands at 4 k-points): 25 s on 4 vCPUs (Intel Xeon).", "Our DFT code, r²SCAN DFPT permittivity and Born charges with their ground state (26 atoms, 16 k-points): 5.1 min on 16 vCPUs (AMD EPYC).", "Our DFT code, r²SCAN DFPT Γ-point phonons with their ground state (26 atoms, 16 k-points): 27 min on 16 vCPUs (Intel Xeon).", "pydefect, finite-size charge corrections, 33 runs: 1 to 4 s each on 4 vCPUs (AMD EPYC), summing to 65 s.", "Its runs, timed or not, include those on the perfect crystal, and the semilocal search for the defect's structures."]}}